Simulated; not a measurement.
{"formula": "HfCuBi", "space_group": "Pmma", "property": "one free layer's structure and bands, and the energy to peel it off the crystal", "method": {"name": "r²SCAN+rVV10", "program": "dft", "known_error": "Layers with moments or a Hubbard U are all but untested against measurement, and in our tests of r²SCAN+rVV10 on others its exfoliation energies lay within the wide scatter of measurements for three crystals and 35% under the one measurement for a fourth, and of gapless layers only graphene has been compared, whose work function it put 0.3 eV too low."}, "notes": ["The layer's values leave out spin–orbit coupling.", "The free layer keeps the order of spins that it has within the crystal, and no other was tried.", "r²SCAN can give a metal moments that the real one lacks, so the layer's may be false, and so may the bands that it has with them.", "The layer was relaxed with about 14 Å of vacuum between its images, keeping its symmetry, and wasn't tested for distortions or unstable vibrations. Its cell is converged to about 0.3% by its stress, with any steps made between relaxations in fixed cells.", "The space group and the ground state are the bulk crystal's, as are the sizes of the errors in the later notes, though their warnings about the method hold for the layer too."], "caution": "Some of these results are doubtful; see the notes after them.", "values": {"exfoliation_energy_meV_per_Å2": 26.6, "exfoliation_energy_meV_per_atom": 60, "exfoliation_energy_from_a_better_stacking_meV_per_Å2": 29.4, "layer_band_gap_eV": 0.0, "layer_states_at_fermi_level_per_eV_per_atom": 0.46, "layer_work_function_eV": 4.17, "layer_magnetic_order": "antiferromagnetic", "layer_thickness_between_outermost_nuclei_Å": 6.68, "layer_strain_when_freed_percent": 0.0, "layer_spacing_in_the_crystal_Å": 10.0, "shortest_contact_between_layers_Å": 3.9}, "structure": {"free_layer": {"layer_group_in_its_standard_setting": "pmma", "cell": {"a": 3.222, "b": 8.343, "gamma": 90.0}, "columns": ["element", "x", "y", "height_Å", "moment_within_its_sphere_μB"], "atoms": [["Hf", 0.0, 0.375, -1.551, 0.16], ["Hf", 0.0, 0.875, -1.551, -0.16], ["Hf", 0.0, 0.125, 1.551, 0.16], ["Hf", 0.0, 0.625, 1.551, -0.16], ["Cu", 0.5, 0.125, -0.631, 0.02], ["Cu", 0.5, 0.625, -0.631, -0.02], ["Cu", 0.5, 0.375, 0.631, 0.02], ["Cu", 0.5, 0.875, 0.631, -0.02], ["Bi", 0.5, 0.125, -3.34, 0.0], ["Bi", 0.5, 0.625, -3.34, 0.0], ["Bi", 0.5, 0.375, 3.34, 0.0], ["Bi", 0.5, 0.875, 3.34, 0.0]], "relaxed_in": "r²SCAN+rVV10"}, "bulk_crystal": {"cell": {"a": 4.172, "b": 3.222, "c": 10.003}, "sites": [["Hf", "2e", 0.25, 0, 0.1545], ["Cu", "2f", 0.25, 0.5, 0.9367], ["Bi", "2f", 0.25, 0.5, 0.6651]], "relaxed_in": "r²SCAN+rVV10", "starting_structure": "a calculated one from the Alexandria database"}}, "ground_state": {"method": "r²SCAN+rVV10", "program": "dft", "energy_above_hull_meV_per_atom": 41, "magnetic_order": "antiferromagnetic"}, "notes_on_the_results": {"notes": ["By an estimate from runs of rigid layers, the crystal would gain 2.7 meV/Å² by sliding its layers to another stacking.", "The cell given is the layer's magnetic one, with 2 times the area of its chemical cell.", "The shortest contact between the crystal's layers is Bi–Bi, which may be partly a chemical bond, unlike those in the van der Waals crystals of our tests.", "The remaining notes are on the crystal's structure and ground state.", "DFT often gives a metal weak moments that the real one lacks, so this one's may not be real."]}, "run_times": {"this_property": ["r²SCAN+rVV10 single point, 17 runs (12 atoms, spin-polarised): from 21 s (119 k-points, cell with vacuum) to 2.0 min (833 k-points) on 16 vCPUs (AMD EPYC), summing to 23 min.", "r²SCAN+rVV10 relaxation in a fixed cell, 3 runs (12 atoms, 119 k-points, spin-polarised, cell with vacuum, 4 steps): 33 to 36 s each on 16 vCPUs (AMD EPYC), summing to 1.7 min.", "r²SCAN+rVV10 single point with band energies (12 atoms, 119 k-points, bands at 163 k-points, spin-polarised, cell with vacuum): 62 s on 16 vCPUs (AMD EPYC).", "Together these used 6.8 vCPU-hours."]}}